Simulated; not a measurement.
{"formula": "ScAu4Zn2Al", "space_group": "R-3m", "property": "electric field gradients and quadrupole couplings", "method": {"name": "r²SCAN", "program": "dft", "known_error": "In our tests on 74 crystals, 83 quadrupole couplings of various elements lay typically 10% from the measured ones, and within 25% four times in five, though small ones can be far off."}, "notes": ["Spin–orbit coupling is left out, which can move the gradients at and beside Au. In our tests it moved some heavy elements' by next to nothing, and Bi's in Bi₂Se₃ by over half."], "caution": "Some of these results are doubtful; see the notes after them.", "values": {"sites": null}, "structure": {"cell": {"a": 4.48, "c": 23.123}, "sites": [["Sc", "3a", 0, 0, 0], ["Au", "6c", 0, 0, 0.1291], ["Au", "6c", 0, 0, 0.3869], ["Zn", "6c", 0, 0, 0.2553], ["Al", "3b", 0, 0, 0.5]], "relaxed_in": "r²SCAN", "starting_structure": "a calculated one from the Alexandria database"}, "ground_state": {"method": "r²SCAN", "program": "dft", "energy_above_hull_meV_per_atom": 74, "magnetic_order": "none"}, "notes_on_the_results": {"notes": ["The gradients are for atoms at rest. Vzz is the tensor's principal value of largest size, in 10²¹ V/m², and η its asymmetry. C_Q is the size of eQVzz/h, for ¹⁹⁷Au, which has spin 3/2 and Q = +547 mb (Stone, IAEA, INDC(NDS)-0833, 2021). A site's number counts its element's sites in the structure's order. None is given as a value, since a gradient at Au didn't settle.", "The gradient at Au1 didn't settle, since its Vzz of about +1.09 changes by 0.55 on a coarser mesh of k-points.", "At Au2, Vzz = +9.33 along c (towards a neighbouring Al) and η = 0, so ¹⁹⁷Au has C_Q = 123 MHz and its NQR line at 61.7 MHz.", "By Löwdin's projections, Au2's d orbitals hold 9.67 electrons, and dxy + dx²−y² − (dxz + dyz)/2 − dz² is +0.03, with z along the axis of Vzz. These counts move charge from anions to cations, so they compare only between sites with like neighbours, and to about 0.03 electron. A positive imbalance makes Vzz more positive, but uneven p orbitals, which aren't counted, often outweigh it.", "Vzz at other sites: Sc −0.39, Zn +3.29, Al −0.08.", "At another element's site that isn't called unsure, a coarser mesh of k-points may change the gradient by up to a quarter, or by 0.04 × 10²¹ V/m² where it is small."]}, "run_times": {"this_property": ["r²SCAN single point with electric field gradients (8 atoms, 2,916 k-points, 800 eV cutoff): 38 s on 16 vCPUs (AMD EPYC).", "r²SCAN single point with electric field gradients (8 atoms, 1,372 k-points, 800 eV cutoff): 68 s on 4 vCPUs (AMD EPYC).", "r²SCAN single point (8 atoms, 864 k-points): 22 s on 4 vCPUs (AMD EPYC).", "Together these used 16 vCPU-minutes."]}}